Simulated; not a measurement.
{"formula": "GaCr4S8", "space_group": "F-43m", "property": "Bader charges", "method": {"name": "r²SCAN, with Bader's analysis of the density", "program": "our DFT code", "known_error": "In our tests on over 100 crystals, our DFT code's and VASP's mean charges of an element differed by 0.01 e in the median, and by about 0.3 e at most, in perchlorates, where our DFT code's match a calculation with all the electrons."}, "notes": ["Sites are numbered by element in the order of the structure's list, and are given only where an element's atoms differ by 0.05 e or more.", "A Bader charge is not an oxidation state: in a salt it's usually smaller, and in an alloy it also counts how the atoms share the space.", "Our own script averages the atoms' charges, and gives any maximum of the density on a bond between two like atoms of a non-metal or metalloid to those atoms.", "Electrons between the atoms, as in an electride, count as an atom's unless the density has a maximum there.", "The remaining notes are on the crystal's structure and ground state.", "Without a U, r²SCAN can turn an insulating sulfide or selenide with moments into a metal, as r²SCAN did GaV₄S₈ in our tests, though most such metals had no gap in HSE06 either.", "r²SCAN can give a metal moments that are too large, or that the real one lacks, and can choose the wrong order."], "values": {"mean_charges_e": {"Ga": 1.33, "Cr": 1.41, "S": -0.87}, "charges_of_unlike_sites_e": {"S1": -0.93, "S2": -0.8}, "mean_basin_volumes_Å3": {"Ga": 12.9, "Cr": 9.5, "S": 23.8}}, "structure": {"cell": {"a": 9.879}, "sites": [["Ga", "4a", 0, 0, 0], ["Cr", "16e", 0.3825, 0.3825, 0.3825], ["S", "16e", 0.134, 0.134, 0.134], ["S", "16e", 0.6189, 0.6189, 0.6189]], "relaxed_in": "r²SCAN", "starting_structure": "a calculated one from the Materials Project"}, "ground_state": {"method": "r²SCAN", "program": "our DFT code", "energy_above_hull_meV_per_atom": 13, "magnetic_order": "ferromagnetic"}, "notes_on_the_results": {"notes": ["The remaining notes are on the crystal's structure and ground state.", "The ground state's Fermi level lies less than 0.1 eV below a gap of about 0.5 eV, with 1 hole between them for every 13 atoms."]}, "run_times": {"this_property": ["Our DFT code, r²SCAN single point with Bader charges (13 atoms, 8×8×8 k-mesh, spin-polarised): 25 s on 16 vCPUs (AMD EPYC)."]}}